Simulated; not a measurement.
{"film": "amorphous In–Ga–Zn oxide (In:Ga:Zn = 4:1:1)", "defect": "an oxygen vacancy", "method": "Plane-wave PAW DFT in VASP 6.6.1, with the potentials In_d, Ga_d_GW, Zn, O and H, at 450 eV, in a periodic amorphous cell of about 72 metal atoms, made self-consistent at the one k-point (¼, ¼, ¼). Each run begins with a rough one in PBEsol, which in a charged cell gives a BRMIX warning, as it starts from neutral atoms. Every run is a single point at a structure that r²SCAN relaxed in our DFT code, in a cell that a learned potential had quenched. A defect's structure is a minimum from a search about one site. It needn't be the lowest there, nor its charge the stable one. The cell has one defect for about 100 O, and a uniform background cancels any charge. Its O are matched to the perfect film's by the least movement, which also names any vacant site, and a distance from the defect is from the nearest of that site and its H. r²SCAN and LAK are meta-GGAs, and HSE06 is a screened hybrid. A quadrupole coupling, as NMR sees it, is C_Q = eQV_zz/h, where V_zz is the largest principal value in size of the electric field gradient at the nucleus, with the atoms at rest and no spin. η is that tensor's asymmetry, from 0 to 1, and near 1 the sign of C_Q means little. Q is 2.85783 for ²H, −25.58 for ¹⁷O, 772 for ¹¹⁵In, 107 for ⁷¹Ga and 122 for ⁶⁷Zn, in mb (Pyykkö, Mol. Phys. 116, 1328, 2018), the last good to 8%. The cores are frozen, so their polarisation is left out. The atoms described are any H, any hydroxyl's O, the nearest metal to any H on metal and, where electrons are trapped, the nearby metal or pair of metals whose spheres gain most s electrons in r²SCAN. Beside an H, those must also match the metals that hold the electrons in our DFT code. If that leaves no O or no metal, the most changed one is added, which is that within 4 Å whose 1s level the defect moves most, up or down. In, Ga and Zn count as bonded to O within 2.65, 2.35 and 2.5 Å, and to H within 2.45, 2.2 and 2.25, and H to O within 1.3.", "film's_making": "The film is modelled by 7 cubic, periodic and stoichiometric cells of 174 atoms, with no surface and no hydrogen of their own. A learned potential cooled each from a melt, at 10 K/ps from 1,900 to 700 K, at no pressure. 1 more of this film's cells was dropped for beginning to crystallise. r²SCAN relaxed the cells to zero pressure, though a cube keeps a shear stress of about 1 GPa, and aged them: it put a vacancy (neutral, and +2) or a proton at each O, or a hydride beside each metal atom, relaxed, undid that and relaxed again, and kept any form that was over 0.04 eV lower with no O–O or metal–metal bond. A wider search can still find lower ones. A sputtered or ALD film isn't made so, and its structure may differ.", "known_errors": "Against PySCF's r²SCAN with all electrons in 11 small molecules, the gradients at In, Ga and Zn were on average 10 to 12% too small with the usual potentials, and 2 to 4% with semicore ones, which free the next s and p shells. With either they were about 4% too small at O, and 3% too large at H. In four cells of amorphous InGaZnO₄, semicore potentials raised In's by 10%, Ga's by 9% and Zn's by 4%. No value here is corrected for that. In five defects' cells with the usual potentials, a cutoff of 600 eV or four k-points moved an element's in r²SCAN by under 1% on average. No larger cell was tried, and no second code has repeated a film.", "lab_check": "Against seven measured couplings of Zn, Ga and O in crystalline oxides and hydroxides, r²SCAN's median miss was 20%, which misses our bar of 15%, LAK's 20% and HSE06's 18%. r²SCAN's were 20 to 26% too small at three Ga, 43% at the one Zn, and up to 17% too large at three O. With semicore potentials, which we tried afterwards, its median miss was 18%. We found none at In or H, or in a film.", "series": "Quadrupole couplings: oxygen vacancies in amorphous In–Ga–Zn oxide (In:Ga:Zn = 4:1:1)", "cell": {"name": "cell 4, site 168", "atoms_with_no_defect": "In48 Ga12 Zn12 O102", "side_Å": 13.05, "film's_density_g/cm³": 6.37}, "charge": "+2", "metals_about_the_vacant_site_in_the_perfect_film": "In3Zn", "atoms_within_4_Å_of_the_defect_or_described_below,_by_their_numbers_in_this_cell,_xyz_in_Å": "the vacant site: 0.00 0.00 0.00; Zn 70: 0.80 1.88 -0.44; In 10: 1.56 -0.94 -1.62; O 121: -1.15 2.03 -0.97; O 96: 2.45 0.66 -0.39; O 139: -1.81 1.25 1.45; In 36: -2.54 0.42 -0.71; O 82: 1.82 -2.08 0.10; In 38: -0.17 0.68 2.69; O 120: 1.12 2.06 1.53; O 108: -2.32 -1.67 0.10; O 156: 0.55 0.74 -2.72; O 169: -0.89 -1.25 2.79; Ga 50: 2.73 0.84 1.53; O 148: 0.08 -2.02 -2.66; In 32: -1.21 -2.84 1.54; O 75: -2.50 -0.81 -2.40; O 168: 1.90 0.13 3.06; O 144: -0.52 -3.64 -0.28; In 39: -1.84 -2.72 -1.73; In 42: -1.84 3.34 0.68; O 136: 1.19 3.34 -1.57", "about_this_form": ["The perfect film here is a lower form of the cell, to which the search for this defect led.", "The film doesn't go back once this defect is undone, so its changes include a lasting rearrangement."], "nuclei": [{"nucleus": "¹⁷O of atom 96", "is": "the most changed O within 4 Å", "neighbours_(and_how_many_O_each_metal_has)": "Ga at 1.94 Å (5 O), Zn at 2.05 Å (4 O), In at 2.21 Å (5 O), In at 2.23 Å (6 O)", "from_the_defect_Å": 2.57, "in_the_perfect_film": "Ga at 1.90 Å (5 O), In at 2.12 Å (6 O), In at 2.22 Å (6 O), Zn at 2.27 Å (5 O)", "moved_from_there_Å": 0.21, "in_the_perfect_film_in_r²SCAN": {"C_Q_MHz": -3.96, "η": 0.98}, "C_Q_MHz": {"r²SCAN": 3.39, "LAK": 3.24, "HSE06": 3.54}, "η": {"r²SCAN": 0.56, "LAK": 0.55, "HSE06": 0.57}}, {"nucleus": "¹¹⁵In of atom 10", "is": "the most changed metal within 4 Å", "neighbours": "O at 2.08, 2.11, 2.17, 2.21 and 2.25 Å; nearest metal Zn at 3.15 Å", "from_the_defect_Å": 2.44, "in_the_perfect_film": "O at 2.09, 2.15, 2.15, 2.22, 2.31 and 2.35 Å; nearest metal Zn at 2.91 Å", "moved_from_there_Å": 0.29, "in_the_perfect_film_in_r²SCAN": {"C_Q_MHz": -98, "η": 0.65}, "C_Q_MHz": {"r²SCAN": 309, "LAK": 304, "HSE06": 326}, "η": {"r²SCAN": 0.34, "LAK": 0.33, "HSE06": 0.34}}], "other_atoms_within_4_Å": {"columns": "the atom (and its neighbours), its distance from the defect in Å, C_Q in MHz in the perfect film in r²SCAN, the same here in r²SCAN, LAK and HSE06, and η here in r²SCAN", "rows": ["Zn 70 (4 O, was 5 O) 2.09 -29.4 19.7 20.1 20.2 0.74", "O 121 (In3Zn) 2.53 3.46 1.23 1.08 1.38 0.45", "O 139 (In4) 2.63 2.15 -2.78 -2.64 -2.92 0.73", "In 36 (6 O) 2.67 -148 135 133 142 0.43", "O 82 (In2Ga) 2.77 4.43 3.77 3.37 4.02 0.92", "In 38 (5 O) 2.77 328 246 243 258 0.32", "O 120 (In2GaZn) 2.80 -2.48 2.10 2.05 2.15 0.90", "O 108 (In4) 2.86 -1.27 -1.00 -1.04 -1.01 0.36", "O 156 (In4) 2.87 1.99 -2.90 -2.82 -2.98 0.80", "O 169 (In3) 3.18 5.54 5.96 5.55 6.24 0.62", "Ga 50 (5 O) 3.24 -14.5 -14.9 -15.0 -15.4 0.91", "O 148 (In4) 3.34 2.51 2.58 2.50 2.63 0.94", "In 32 (5 O) 3.45 193 219 217 226 0.42", "O 75 (In4, was In3) 3.56 -1.99 -1.40 -1.25 -1.54 0.89", "O 168 (In3Ga) 3.60 3.04 2.76 2.51 2.94 0.85", "O 144 (In2Ga2) 3.69 3.21 3.44 3.24 3.61 0.32", "In 39 (6 O) 3.72 133 192 190 202 0.59", "In 42 (5 O) 3.87 -144 200 198 212 0.18", "O 136 (In2GaZn) 3.88 2.70 2.42 2.21 2.58 0.40"]}, "run_times": ["r²SCAN ground state, with core levels and field gradients, in VASP, 2 runs (173 to 174 atoms): 624 to 806 s each on 16 vCPUs (AMD EPYC).", "LAK ground state, with core levels and field gradients, in VASP (173 atoms): 944 s on 16 vCPUs (AMD EPYC).", "HSE06 ground state, with core levels and field gradients, in VASP (173 atoms): 2,382 s on 16 vCPUs (AMD EPYC)."]}